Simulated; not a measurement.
{"formula": "Sb2Se3", "space_group": "Pnma", "property": "point defect", "of": {"defect": "Si on Sb's site", "site": ["Sb", "4c", 0.3552, 0.25, 0.9615]}, "method": {"name": "HSE06 supercell at one k-point, with the atoms relaxed from where r²SCAN+rVV10 left them after a search in PBEsol, and corrected for its size, with r²SCAN+rVV10's changes of energy in a larger supercell of 120 atoms", "program": "VASP 6.6.1, with our DFT code for the band gap and the permittivities, and pydefect 0.10.1 for the correction", "known_error": "This sort of defect wasn't checked systematically, but donors' levels deeper than 0.1 eV were 0.3 eV from measured ones on average, and anion vacancies' 0.5 eV; those tests had no larger supercell and no relaxation in the hybrid. This method failed a later check on impurities of many sorts, though it would have passed without the cases in Ge. It missed 11 of 52 measured levels, and we allowed at most a fifth. With each missed one put at a band edge, it was off by 17% of the gap on average, and a guess of mid-gap by 24%. That leaves out 54 more, which it hadn't settled or hadn't been run for. Of the 33 in hosts other than Ge it missed 2, and was off by 9%, against that guess's 24%."}, "notes": ["Only the nearest neighbours are listed, so longer bonds may be left out. An element's sites are numbered in the order in which the structure lists them.", "The remaining notes are on the crystal's structure and ground state.", "Without spin–orbit coupling, a narrow gap in r²SCAN+rVV10 of a compound of Sb, Te, Hg or Tl can be too wide as well as too narrow."], "caution": "Some of these results are doubtful; see the notes after them.", "values": {"host_band_gap_eV": 1.45, "stable_charges": [1, -1], "transition_levels": [{"charges": "+1/-1", "above_valence_band_eV": 1.08, "below_conduction_band_eV": 0.36}]}, "structure": {"cell": {"a": 12.011, "b": 3.989, "c": 11.603}, "sites": [["Sb", "4c", 0.0302, 0.25, 0.1709], ["Sb", "4c", 0.3552, 0.25, 0.9615], ["Se", "4c", 0.0531, 0.25, 0.6287], ["Se", "4c", 0.2104, 0.25, 0.306], ["Se", "4c", 0.3721, 0.25, 0.5542]], "relaxed_in": "r²SCAN+rVV10", "starting_structure": "a measured one from the Crystallography Open Database"}, "ground_state": {"method": "r²SCAN+rVV10", "program": "our DFT code", "energy_above_hull_meV_per_atom": 0, "magnetic_order": "none"}, "notes_on_the_results": {"notes": ["Charges from +1 to −1 were calculated, in a supercell of 60 atoms whose images lie 11.6 Å apart. There, at one mean-value k-point, away from Γ, VASP relaxed 55 defect structures with PBEsol, and then, with r²SCAN+rVV10, the best at each charge that the defect held. A relaxation stops, often at its first step in the second functional, once it is predicted to gain under 4 meV more in the first or 8 meV in the second, and that gain is counted. One that runs out of steps may have up to 50 meV left. The size correction (after Kumagai and Oba) uses a static permittivity of 13 to 111 by axis. Each of two sites of Sb had its own search through the charges. The numbers here are for the site Sb2, on which the defect costs least in r²SCAN+rVV10, to within 0.05 eV, at a charge of +1.", "VASP then relaxed the perfect cell and three of the defect's structures in HSE06, on the same lattice but without dispersion forces. The perfect cell's atoms moved by up to 0.05 Å, which gained 0.25 eV, and the defect's structures were given the same moves beforehand. The valence-band top is the perfect cell's highest level, moved by r²SCAN's step from its k-point to the true top. The gap of 1.45 eV is HSE06's by our DFT code on r²SCAN's structure, plus the 0.04 eV by which relaxing widened it at the cell's k-point. These values leave out spin–orbit coupling, which narrows the ground state's gap by 0.08 eV.", "With r²SCAN+rVV10, VASP also relaxed the states that are stable or nearly so in a larger supercell, of 120 atoms whose images lie 16.7 Å apart, and corrected them likewise. That changed their energies by −0.03 eV at +1, −0.05 eV at 0 and −0.01 eV at −1. HSE06 wasn't run in that cell, and its energies at those charges are given the same changes.", "As the Fermi level rises through the gap, the defect's charge goes from +1 to −1. (+1/−1) lies 1.08 eV above the valence-band top and 0.36 eV below the conduction-band bottom. It takes more than one electron at once (negative U), and there the charge 0 lies 0.24 eV higher.", "Counting from the valence-band top, the study from r²SCAN+rVV10's energies, in HSE06's gap of 1.41 eV on r²SCAN's structure, has (+1/−1) at 0.96 eV.", "At a charge of −1, it has 5 Se at 2.40 to 3.03 Å, where Sb had 5 Se at 2.56 to 2.97 Å. At a charge of +1, it has 4 Se at 2.24 to 2.33 Å, where Sb had 5 Se at 2.56 to 2.97 Å (of which 1 Se is now 3.75 Å away), and lies 1.0 Å off the site, and one Se atom has moved 0.9 Å towards the defect's site.", "The defect's own relaxation in HSE06 gained 0.05 eV at +1, 0.02 eV at 0 and 0.01 eV at −1.", "The following capture's numbers are only for information, and aren't settled, since one of its two states isn't counted as stable. At a charge of −1 the defect can capture a hole from the valence-band top, which frees 0.84 eV. The atoms then move, by 5.9 amu^½ Å in mass-weighted distance, and give 0.52 eV to phonons, so the emission peaks at 0.32 eV. Of that relaxation, 0.10 eV is the correction for the cell's size, mostly for the ions' polarisation beyond it. The motion and its forces are only those within the cell. By the forces that set off that motion, the phonons' mean energy is 21 meV, and so the Huang–Rhys factor is 25. That makes the band 0.25 eV wide at half its height in the cold, and 0.40 eV at 300 K. The two states' parabolas cross 0.05 eV up, which is the classical barrier to capture without light. Any error in HSE06's gap passes into these energies. This capture is at the level (0/−1), 0.84 eV above the valence-band top and 0.60 eV below the conduction-band bottom. That isn't among the levels above, since the state at a charge of 0 misses being stable by 0.24 eV where it comes nearest. In that state, with one unpaired electron and 36% of the atoms' spin on one Si, it has 5 Se at 2.30 to 2.72 Å, where Sb had 5 Se at 2.56 to 2.97 Å, and lies 0.5 Å off the site.", "Not every starting structure settled in the search for a distortion that traps an electron at a charge of +1, so a lower state at a charge of 0 may have been missed.", "The levels on the other site are only for information, and are from r²SCAN+rVV10's energies in the first supercell, counted from HSE06's valence-band top. On Sb1 it costs 0.08 eV more in mid-gap, and has (+3/+1) at 0.46 eV; (+1/−1) at 0.88 eV.", "The functionals r²SCAN+rVV10, HSE06 and DD-RSH-CAM agree that this defect can turn positive (a donor level) or negative (an acceptor level), and that it is stable at a charge of +1 and −1. A level counts here however deep it is, and needn't dope the crystal. The one level that can be compared is (+1/−1): r²SCAN+rVV10, HSE06 and DD-RSH-CAM put it 68%, 74% and 78% of the way up their gaps, and differ by 10% of the gap. These results aren't independent: each hybrid starts from r²SCAN+rVV10's structures and spins and tries no other charge, and r²SCAN+rVV10 takes HSE06's band edges.", "Across a series of dopants on Sb's site in this crystal, r²SCAN+rVV10, HSE06 and DD-RSH-CAM mostly agree on the trend of the levels that all three give as values. Among 8 dopants, 13 pairs of those levels have the same charges and lie at least 5% of the gap apart in some functional, and all three put 12 of these pairs in the same order. That leaves out any level that one of them doesn't settle, on which they may agree less. On whether a dopant can turn positive, negative, both or neither anywhere in the gap, they agree for 10 of the 10 whose stable charges all three give."]}, "run_times": {"this_property": ["Our DFT code, r²SCAN single point (20 atoms, 20 k-points): 16 s on 4 vCPUs (AMD EPYC).", "Our DFT code, r²SCAN single point (20 atoms, 84 k-points): 13 s on 16 vCPUs (AMD EPYC).", "Our DFT code, r²SCAN single point with band energies, 3 runs (20 atoms, 20 k-points): from 10 s (bands at 41 k-points) to 18 s (bands at 59 k-points) on 16 vCPUs (AMD EPYC), summing to 44 s.", "Our DFT code, r²SCAN single point with band energies (20 atoms, 32 k-points, bands at 4 k-points): 24 s on 4 vCPUs (AMD EPYC).", "Our DFT code, HSE06 single point with band energies (20 atoms, 32 k-points, bands at 4 k-points): 4.3 min on 32 vCPUs (AMD EPYC).", "Our DFT code, r²SCAN DFPT Γ-point phonons, permittivity and Born charges with their ground state (20 atoms, 40 k-points, 240-point k-mesh for the density and further k-points of its own for the field's response): 8.1 min on 16 vCPUs (AMD EPYC).", "Our DFT code, r²SCAN DFPT Γ-point phonons with their ground state (20 atoms, 162 k-points): 3.9 min on 16 vCPUs (AMD EPYC).", "pydefect, finite-size charge corrections, 59 runs: 2 to 4 s each on 4 vCPUs, summing to 2.4 min.", "Its runs, timed or not, include those on the perfect crystal, and the semilocal search for the defect's structures."]}}